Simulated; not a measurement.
{"formula": "KAlSiO4", "space_group": "P6_3", "property": "large polarons", "method": {"name": "r²SCAN, by Fröhlich's model and Feynman's solution of it, from the band masses, the Born charges and the vibrations at Γ", "program": "dft", "known_error": "In our tests on six simple semiconductors and halides, the electrons' coupling lay within 20% of the value that follows from measurements in five (listed by Devreese, arXiv:cond-mat/0004497) and was half of it in CuCl (whose measured phonon we took from memory), and holes, edges of d or f bands and compounds of Pb, Bi or Po weren't tested."}, "notes": ["Masses are in electron masses, at the polar phonons' energy from each band edge, and α is the Fröhlich coupling. The model leaves out short-range forces, which can trap a carrier whatever its α.", "Here k is in the reciprocal vectors of the cell that is given.", "The remaining notes are on the crystal's structure and ground state.", "The gap in r²SCAN is typically 20 to 30% too narrow, by our tests."], "structure": {"cell": {"a": 5.147, "c": 8.777}, "sites": [["K", "2a", 0, 0, 0], ["Al", "2b", "1/3", "2/3", 0.1929], ["Si", "2b", "1/3", "2/3", 0.8108], ["O", "2b", "1/3", "2/3", 0.9951], ["O", "6c", 0.0149, 0.6239, 0.7527]], "relaxed_in": "r²SCAN", "starting_structure": "a calculated one from the Materials Project"}, "values": {"electron_frohlich_coupling": 3.17, "electron_polaron_binding_meV": 177, "electron_polaron_mass_m_e": 0.98, "hole_frohlich_coupling": 6.73, "hole_polaron_binding_meV": null, "hole_polaron_mass_m_e": null, "mean_longitudinal_polar_phonon_meV": 53}, "ground_state": {"method": "r²SCAN", "program": "dft", "energy_above_hull_meV_per_atom": 0, "magnetic_order": "none"}, "notes_on_the_results": {"notes": ["ε∞ is 2.36 and ε₀ is 5.99, and 1/ε∞ − 1/ε₀, as a mean over directions, is 0.257. The longitudinal polar modes that screen most lie between 19 and 138 meV. One mean stands for them only roughly.", "Electrons, at Γ: the conductivity mass is 0.50, and α uses ⟨√m⟩² = 0.50. Summed over the polar modes, α is 3.17, and with a mean phonon of 53 meV the length √(ħ/2mω) is 11.9 Å. The polaron is bound by 177 meV, and its mass is 0.98.", "Holes, at a point near k = (0, 0, 0.27): the conductivity mass is 2.0, and α uses ⟨√m⟩² = 2.3. Summed over the polar modes, α is 6.73, and with a mean phonon of 53 meV the length √(ħ/2mω) is 5.6 Å. The polaron is bound by 413 meV, and its mass is 53. With the band's anisotropy, the coupling is taken to add to the polaron's mass as α = 7.75 would in a round band. By direction and band, the masses run from about 1.1 to 3.6 or more, so one mass stands for them only roughly. The polaron's binding and mass count as no value, since so strongly coupled a carrier may well trap itself and hop, which a large polaron's model doesn't describe. Another valley at M, 0.07 eV further from the gap, is left out."]}, "run_times": {"this_property": ["r²SCAN DFPT Γ-point phonons, permittivity and Born charges with their ground state (14 atoms, 75 k-points, further k-points of its own for the field's response): 18 s on 16 vCPUs (AMD EPYC).", "r²SCAN single point with band energies, 6 runs (14 atoms, 75 k-points): from 5 s (bands at 7 k-points) to 65 s (bands at 49 k-points) on 4 vCPUs, summing to 1.7 min.", "Together these used 12 vCPU-minutes."]}}